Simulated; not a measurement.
{"fragment": "RhCl(CO)", "formula": "RhCOCl", "face": "Rh(100)", "about": "Part of a network of reactions for the thermal atomic layer deposition of Rh on itself. The slab was cut from the crystal at rev-vdW-DF2's lattice (a = 3.811 Å), and is 7.6 Å thick, with its lowest 60% of atoms held. In rev-vdW-DF2 its surface energy is 14% above that of the lowest face that was tried, (111). In rev-vdW-DF2's tests of this slab with Cl, CO and an adatom, a finer k-mesh than the energies' moved an energy of adsorption by up to 0.01 eV (0.6%), a wider cell (where the site was the same) by 0.007 eV (0.4%), and more held layers by 0.02 eV (1.1%), where the percentages are of those energies' mean size.", "method": "Plane-wave PAW DFT. rev-vdW-DF2 made the structures and vibrations, from starts that learned potentials proposed, and r²SCAN+rVV10, optB88-vdW and RPBE are single points on those structures. optB88-vdW is close kin to rev-vdW-DF2, so their agreement shows little, and RPBE has no dispersion, so it binds large fragments too weakly. A star marks what is adsorbed. Each fragment is alone in its cell on a clean face, where a film that grows is crowded and rough. Energies are electronic, with no zero-point energy unless they say so. The slab is Rh80, with its lowest 48 atoms held, in a cell of 1.16 nm² by 25 Å, with a dipole correction. Its k-mesh is 2×2 shifted for structures and 3×3 for energies, which are extrapolated from a Gaussian smearing of 0.2 eV. Each energy had a search for lower electronic states. rev-vdW-DF2's also tested for a magnet, and the other methods have spin only where it found one. Free molecules and solids were relaxed in rev-vdW-DF2 too, in cells and meshes of their own, and each method has one cutoff for them and the slab. Atoms count as bonded within 1.22 times the sum of their covalent radii plus 0.1 Å, and hollows of different stacking aren't told apart. Wavenumbers are with the slab held still, so by the reduced mass the stretch of a bond to one of its atoms is too low, by up to about half where that atom is much the lighter.", "search": "The learned potential PET-MAD relaxed 112 starts, which were made by docking it at random sites. It then tried 64 changes to the lowest. Another learned potential relaxed 144 more starts. DFT relaxed 5 of the proposed structures.", "known_errors": ["Against 9 binding energies of H, O and small molecules on Ru, Rh and Ir, derived from measurements, the mean absolute error was 0.33 eV (29% of the mean size) in rev-vdW-DF2, 0.49 (43%) in r²SCAN+rVV10, 0.33 (29%) in optB88-vdW and 0.29 (25%) in RPBE. In rev-vdW-DF2, all of them were too strong. RPBE's error is mostly that of NH₃ and two alkanes, which it binds too weakly or not at all. In rev-vdW-DF2, 7 differences between them of over 0.2 eV (0.61 on average) were 25% off, and 100% had the right sign. So rev-vdW-DF2 missed our pass mark (0.2 eV and 25%, with differences under 50% off and 85% right in sign). Trends between faces are barely tested. No measured case had a halogen, a precursor or a large ligand, or was on Mo or a compound.", "In all 26 whole reactions that were checked against tabulated enthalpies (of metal halides, carbonyls and RuO₄), all four methods put the way from the gaseous precursor to the film too far uphill, by a mean 1.6 to 1.9 eV a molecule (47% to 57% of the mean size). Their spread doesn't show this error, and how it's shared among the steps is unknown.", "A random 75 early fragments were searched again, about three times as hard and from another seed. In rev-vdW-DF2 that found a state over 0.1 eV lower (3% of a mean formation energy) in 6 of them, by at most 0.8 eV. The larger ones among them had had about 50 to 65 starts on PET-MAD, where later ones have 112."], "first_starts_that_became_something_else_on_PET-MAD": {"Rh(CO)* + Cl*": 21}, "formation_energy_eV": {"reaction": "Rh(solid) + CH4(g) + H2O(g) + HCl(g) → RhCl(CO)* + 3.5 H2(g)", "rev-vdW-DF2": 0.04, "r²SCAN+rVV10": -0.02, "optB88-vdW": -0.12, "RPBE": 0.74, "range": "0.86 eV, 374% of their mean size (0.16 eV without RPBE)", "signs": "differ"}, "in_rev-vdW-DF2": {"bonded": "Rh to 4 Rh; C to 1 Rh; Cl to 1 Rh", "bonds_to_the_slab_Å": {"Rh1–Rh(s)": [2.63, 2.63, 2.64, 2.7], "C2–Rh(s)": [1.98], "Cl4–Rh(s)": [2.4]}, "own_bonds_Å": {"Rh1–C2": 1.97, "C2–O3": 1.18, "Rh1–Cl4": 2.33}, "bader_charge_e": -0.43, "bader_charges_e": {"Rh1": 0.24, "C2": 0.81, "O3": -1.07, "Cl4": -0.41}, "work_function_eV": {"clean": 5.37, "with_it": 5.58}, "d_band_centre_of_the_bonded_atoms_when_clean_eV": -1.69, "largest_move_of_a_slab_atom_Å": 0.16, "wavenumbers_cm-1": "26 49 81 98 146 170 201 289 367 383 425 1809", "poses_and_their_eV_above_it_on_the_structures_mesh": [["Rh to 4 Rh; C to 1 Rh; Cl to 1 Rh", 0.0], ["Rh to 4 Rh; C to 2 Rh; Cl to 2 Rh", 0.07], ["Rh to 4 Rh; C to 2 Rh", 0.26]], "structure_Å": "Rh1 0.00 0.00 1.85; C2 -1.38 1.38 2.09; O3 -1.88 1.88 3.03; Cl4 1.60 -1.59 2.43; Rh(s) -1.40 1.40 0.12; Rh(s) -1.33 -1.37 0.05; Rh(s) 1.37 1.33 0.05; Rh(s) 1.42 -1.42 0.05"}, "run_times": ["a search for a fragment's poses with the learned potential PET-MAD (84 atoms): 1,311 s on 16 vCPUs (Intel Xeon).", "relaxations with a learned potential, and not DFT (84 atoms): 22 s on one shared H100.", "rev-vdW-DF2 relaxation of a slab, 6 runs (80 to 84 atoms): 67 to 1,091 s each on 16 vCPUs (Intel Xeon).", "rev-vdW-DF2 single point on a slab, with a search for lower electronic states, 4 runs (80 to 84 atoms): 36 to 612 s each on 16 vCPUs (AMD EPYC, Intel Xeon).", "r²SCAN+rVV10 single point on a slab, with a search for lower electronic states, 2 runs (80 to 84 atoms): 157 to 283 s each on 16 vCPUs (AMD EPYC).", "optB88-vdW single point on a slab, with a search for lower electronic states, 2 runs (80 to 84 atoms): 109 to 129 s each on 16 vCPUs (Intel Xeon).", "RPBE single point on a slab, with a search for lower electronic states, 2 runs (80 to 84 atoms): 46 to 153 s each on 16 vCPUs (AMD EPYC, Intel Xeon).", "rev-vdW-DF2 force constants of an adsorbate by finite differences in the DFT code (84 atoms): 1,274 s on 16 vCPUs (Intel Xeon)."]}